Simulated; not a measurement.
{"formula": "MgPdPt14", "space_group": "P4/mmm", "property": "optical response and colour of a metal", "method": {"name": "r²SCAN", "program": "dft", "known_error": "In our tests on 21 metals, its reflectance near 633 nm missed the measured one by 4 percentage points in the median, but by 19 to 28 in copper, TiN and AuAl₂, and in an earlier test by 38 in VN."}, "notes": ["The spectrum is that of independent particles, without local fields or spin–orbit coupling. The free electrons' damping isn't calculated, but taken as 0.1 eV. The transitions between bands are smeared by 0.1 eV, and their lifetimes, which would smooth peaks and dips, are left out.", "A reflectance is a flat surface's at normal incidence, and the colour is that of its mirror reflection in daylight. They and ε are means over polarisations. The film is free-standing and has that mean ε, and the sunlight is AM1.5G. The sphere is far smaller than the wavelength, and a value for a range is a mean over photon energy.", "The lowest plasmon is taken as the first energy at which ε₁ rises through zero with an ε₂ under 2, or under 5 if that zero is sharp."], "values": {"unscreened_plasma_energy_of_free_electrons_eV": 5.65, "least_unscreened_plasma_energy_over_polarisations_eV": 5.37, "polarisation_of_plasmon_and_onset": "none, as they are those of the mean ε", "lowest_plasmon_eV": null, "interband_onset_eV": null, "reflectance_percent": {"450 nm": 68, "550 nm": 76, "633 nm": 79, "650 nm": 79}, "permittivity_at_633_nm": {"ε1": -24, "ε2": 21}, "interband_ε2": {"0.5 eV": 167, "0.75 eV": 76, "1 eV": 51, "1.25 eV": 41, "1.5 eV": 31, "2 eV": 19, "3 eV": 11, "5 eV": 4.7}, "plasmonic_quality_−ε1/ε2_at_633_nm": 1.1, "colour_CIELAB": {"L*": 90, "a*": 0, "b*": 6, "C*": 6}, "sunlight_absorbed_by_an_opaque_piece_percent": 21, "daylight_through_a_10_nm_film_percent": 20, "width_of_hyperbolic_range_eV": 0.0, "absorption_of_a_small_sphere_in_water_um2_per_um3": {"400 to 700 nm": 13, "700 to 1350 nm": 2.1}, "mean_interband_ε2_from_800_to_2500_nm": 63}, "structure": {"cell": {"a": 5.54, "c": 7.936}, "sites": [["Mg", "1a", 0, 0, 0], ["Pd", "1c", 0.5, 0.5, 0], ["Pt", "1b", 0, 0, 0.5], ["Pt", "1d", 0.5, 0.5, 0.5], ["Pt", "2e", 0, 0.5, 0.5], ["Pt", "2f", 0, 0.5, 0], ["Pt", "8r", 0.2492, 0.2492, 0.2471]], "relaxed_in": "r²SCAN", "starting_structure": "a calculated one from the Alexandria database"}, "ground_state": {"method": "r²SCAN", "program": "dft", "energy_above_hull_meV_per_atom": 15, "magnetic_order": "none"}, "notes_on_the_results": {"notes": ["The free electrons' plasma energy is 5.65 eV (5.8 across c and 5.4 along c). The mean ε₁ first rises through zero at 6.07 eV, but with an ε₂ of 3.6 that is too damped to count as a plasmon. With such a loss a zero counts only if its width is under a fifth of its energy, and this one's width is 3.11 eV. The mean ε has no plasmon up to 24 eV.", "Up to 8 eV, the mean ε₂ of the transitions between bands has a local peak of 5.1 at 7.0 eV. It is already over 1 at 0.3 eV, the lowest energy that is looked at, so no onset is given.", "The absorption of a small sphere of it in water has no strong, clear peak between 0.5 and 5 eV, but rises to 107 μm² per μm³ by 5 eV. The sphere's plasmon needs ε₁ near −3.5 and a small ε₂."]}, "run_times": {"this_property": ["r²SCAN single point with independent-particle optics (16 atoms, 256 k-points, 294 bands, k·p interpolation between the k-points): 11 min on 4 vCPUs (Intel Xeon)."]}}